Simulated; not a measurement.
{"formula": "Sc3NiZn", "space_group": "Cmcm", "property": "magnetic ground state among collinear orders", "method": {"name": "r²SCAN", "program": "dft", "known_error": "On metals with no moment on V to Ni or in an f shell in our tests, it told rightly whether a magnet has a net moment or is an antiferromagnet in 4 of 7, gave moments to 7 of 18 that have no magnetic order, and made weak magnets' moments several times too large. Its competing phases and elements may have used any of our builds. Put on one zero, their energies agreed within 0.13 meV per atom in nine of ten, but about one magnetic run in fifty ended in another state."}, "notes": ["The moments are spins alone, and a site's is that within a sphere whose radius is about 0.4 of its atom's shortest bond.", "A label such as Sc1 counts that element's sites, in the structure's order.", "Plain r²SCAN's moments in the antiferromagnetic metals that we tested were about right where the measured ones are large, but 1 to 2 μB too high where those are about 2 μB or less. Plain r²SCAN also gives moments, small or large, to many metals that have no magnetic order."], "caution": "Some of these results are doubtful; see the notes after them.", "values": {"magnetic_order": "antiferromagnetic", "kind_of_order_is_decided_in_this_method": false, "net_moment_μB_per_formula_unit": 0.0, "site_moments_μB": {"Sc1": [0.27, -0.27], "Sc3": [0.27, -0.27], "Ni": [0.21, -0.21]}, "list_of_orders": [{"order": "the ground state's order (spins opposed in all of the Ni–Ni pairs at 4.54 Å)", "energy_meV_per_magnetic_atom": -2.6}, {"order": "parallel spins", "energy_meV_per_magnetic_atom": 0}, {"order": "no moments", "energy_meV_per_magnetic_atom": 16.3}]}, "structure": {"cell": {"a": 4.585, "b": 17.674, "c": 4.59}, "sites": [["Sc", "4c", 0, 0.0667, 0.25], ["Sc", "4c", 0, 0.2497, 0.25], ["Sc", "4c", 0, 0.4322, 0.25], ["Ni", "4c", 0, 0.6603, 0.25], ["Zn", "4c", 0, 0.8425, 0.25]], "relaxed_in": "r²SCAN", "starting_structure": "a calculated one from the Alexandria database"}, "ground_state": {"method": "r²SCAN", "program": "dft", "energy_above_hull_meV_per_atom": 61}, "notes_on_the_results": {"notes": ["By their coarse meshes of k-points, the list's energies can be several meV off.", "The magnetic order is undecided, since the lowest states are too close to rank with confidence. One of them has a net moment of 1.0 μB per formula unit, and the values are for another. Spins are parallel out to 4.03 Å, and opposed in all of the Ni–Ni pairs at 4.54 Å and in none at 4.59 Å. DFT often gives a metal weak moments that the real one lacks, so this one's may not be real.", "This is the lowest state found from eight collinear starts. The list's distances and energies, per magnetic atom, are from rougher runs with fewer k-points, on the structure relaxed from parallel spins. With the full k-points, and relaxed only where that promised a gain, this state lies 2.2 meV per magnetic atom below parallel spins. Relaxing this order promised next to no gain, so its structure is the one to which the parallel start relaxed. The atoms that count as magnetic here are 2/3 of the Sc and all of the Ni."]}}